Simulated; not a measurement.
{"formula": "CsEuHgTe3", "space_group": "Cmcm", "property": "Mössbauer parameters", "of": {"nucleus": "151Eu"}, "method": {"name": "r²SCAN+rVV10", "program": "dft", "known_error": "In our tests its isomer shifts missed 26 measured ones by 1.3 mm/s on average, of a range of 14."}, "notes": ["The parameters are for atoms at rest. Velocities are for the γ ray of 21.54 keV. The coupling is eQVzz, for the ground level's tabulated quadrupole moment Q of +903 mb (Stone, IAEA, INDC(NDS)-0833, 2021).", "The isomer shift is against EuF₃, from the density at the nucleus by a straight line that is fitted to the measured shifts of 26 sites. It spreads the shifts of Eu(II) about half as widely again as they are measured. For Eu(III) it has held only in oxides and a fluoride. Beside Cl and Br, r²SCAN left that ion partly divalent, and its shift 4 mm/s too low. We haven't compared this nucleus's calculated couplings with measured ones.", "Spin–orbit coupling is left out, which can move the gradients at and beside Eu, Hg and Te. In our tests it moved some heavy elements' by next to nothing, and Bi's in Bi₂Se₃ by over half.", "The gradients are those of the magnetic state, whose order, uneven filling of the orbitals or slight distortion can give a site a gradient or an asymmetry that the structure's symmetry forbids.", "In a metal, Eu that is really trivalent or of intermediate valence can come out too nearly divalent, with a shift that is several mm/s too low.", "Where the asymmetry is near 1, the signs and Vzz's axis say little.", "The remaining notes are on the crystal's structure and ground state.", "r²SCAN puts Eu's filled 4f levels too high, which narrows the gap of a compound of divalent Eu or closes it, and its volume can be 5% too small."], "caution": "The crystal's structure or ground state is in some doubt; see the notes after the results.", "structure": {"cell": {"a": 4.543, "b": 16.658, "c": 11.971}, "sites": [["Cs", "4c", 0, 0.2527, 0.25], ["Eu", "4a", 0, 0, 0], ["Hg", "4c", 0, 0.5461, 0.25], ["Te", "4c", 0, 0.9362, 0.25], ["Te", "8f", 0, 0.37, 0.5477]], "relaxed_in": "r²SCAN+rVV10", "starting_structure": "a calculated one, made by putting other elements into a structure from the Materials Project or the Crystallography Open Database and relaxing it with the learned potential PET-OMat"}, "values": {"sites": {"Eu": {"isomer_shift_mm_per_s": -6.2, "quadrupole_coupling_mm_per_s": 3.22, "Vzz_1e21_V_per_m2": 2.56, "asymmetry": 0.83, "Vzz_axis": "at 41° to its shortest bond (to Te)"}}}, "ground_state": {"method": "r²SCAN+rVV10", "program": "dft", "energy_above_hull_meV_per_atom": 15, "magnetic_order": "antiferromagnetic", "kind_of_order_is_decided_in_this_method": false}, "notes_on_the_results": {"notes": ["No hyperfine field is given, since in our tests at Eu and Gd its contact part was 3 to 8 times the whole measured field.", "The remaining notes are on the crystal's structure and ground state.", "The magnetic order is undecided, since the lowest states are too close to rank with confidence.", "r²SCAN+rVV10 can choose the wrong magnetic order in a metal."]}, "run_times": {"this_property": ["r²SCAN+rVV10 single point with electric field gradients, 2 runs (24 atoms, spin-polarised): 65 s (96 k-points) and 4.4 min (216 k-points) on 16 vCPUs."]}}